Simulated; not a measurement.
{"property": "formation energy and charge levels of a defect in a 2D semiconductor or insulator", "host": "monolayer SnS₂ (1T)", "formula": "SnS2", "defect": "O on a site of S beside O on a site of S in the same plane of atoms", "symbol": "O_S–O_S", "series": ["Atoms on a site of S, beside another of the same in the same plane of atoms, in monolayer SnS₂, with what is put in changing", "Monolayers with O on the site of an anion beside O on the site of an anion in the same plane of atoms, with the host changing"], "method": "Plane-wave PAW DFT in our DFT code, on a free-standing monolayer that repeats only in its plane, with no symmetry and no vibrations. r²SCAN+rVV10 made 67 rough relaxations in a cell of 36 sites at one k-point, from different sites, remade bonds, random moves and net spins, and from the lowest neutral shapes among 120 relaxations in a learned potential. The search had no starts from the learned potential PET-MAD. In 3,051 other cases its starts gave a neutral form over 0.1 eV (4% of a typical gap) below the other first starts' in 1.0%, and such a form of another defect in 2.4%. That test covered only neutral states. r²SCAN+rVV10 relaxed the lowest few at each charge in the main cell of 108 sites at Γ, and HSE06, which has no dispersion here, relaxed the lowest few of those, and each charge's shape at the next. r²SCAN+rVV10 also tried HSE06's lowest. rev-vdW-DF2 relaxed only r²SCAN+rVV10's lowest, or failing that HSE06's. Each of these three functionals has its own lattice, which is held. Forces were brought under 0.025 eV/Å. The charges from −2 to +2 were tried. The screened hybrid is a single point on HSE06's structure. It is r²SCAN with a share of exact exchange that follows the sheet's calculated screening, from 13% at short range to 100% at long range. Spin–orbit coupling is only in the values that name it, which are single points with any moment along the normal. Each listed charge's lowest state in the main cell was tested by our DFT code's search for lower electronic states. A charged cell is corrected to a lone defect by our own form of the dielectric-slab correction (after Komsa and others, Phys. Rev. X 4, 031044), with r²SCAN+rVV10's static polarisabilities and the far atoms' potentials.", "lab_check_and_known_error": "This kind missed its lab check for levels, sites and ionisation energies, and passed it for the type of doping. The levels were measured by tunnelling in Mo and W dichalcogenides on substrates, while these sheets are free, and are themselves uncertain by 0.1 to 0.35 eV. With spin–orbit shifts added, HSE06's one-electron levels missed 21 measured depths by 0.30 eV on average (14% of the gap, against a mark of 10%), mostly by being shallower, and ordered 87% of clearly different pairs rightly. Its charge transition levels missed 12 by 0.29 eV (15%), the screened hybrid's by 0.27 (14%), and both ordered only 55% rightly. HSE06 had the measured type of doping in 24 of 26 cases, and the site, shape or spin in 10 of 14, some of them measured on thicker crystals, and two hosts' ionisation energies missed by 3% on average. Before doubtful measurements were set aside those were 25 of 29, 10 of 15 and, for three hosts, 6%. No formation energy was checked against a measurement. In r²SCAN+rVV10, and mostly in Mo and W dichalcogenides, a cell about twice as large moved formation energies and levels by 0.02 eV on average (under 1% of the mean energy or gap), though a shallow carrier's can move by 0.2. In that functional VASP repeated 49 formation energies to 0.02 eV on average (0.7% of their mean size), and 99 levels to under 0.01 eV (0.3% of the gap). In 59 cases from across this kind, a search with three times the starts found an HSE06 state that was over 0.1 eV lower (4% of a typical gap) at 10 of 195 charges, by up to 0.85 eV, though at none in a Mo or W dichalcogenide.", "definitions": "A defect counts as named while its guests stay near their sites and no other atom leaves its own by most of a bond. Other defects of the same atoms, such as swaps, weren't searched in full. Charge transition levels are thermodynamic, between the lowest shapes and spins found at each charge, and include the weakly screened energy of charging a sheet in vacuum. Of the band gaps, only the screened hybrid's and G₀W₀'s have that energy too, so a level just beyond another method's edge (a negative depth) can be inside a free sheet's gap. The screened hybrid's depths can be a few tenths of an eV too large, as its gap is mostly wider than G₀W₀'s and lacks spin–orbit coupling. A substrate or a dielectric would narrow the gap, and make donors and acceptors shallower. A carrier spreads over the cell if its mean weight on the outer half of the atoms is over 60% of that on all. A charge that is only such a carrier isn't counted, and a method that doesn't hold a charge has no value for its levels. A defect that is positive at mid-gap acts as a donor, and one that is negative as an acceptor, while a neutral one may still be a deep trap. There two charges are given where a level lies within 0.1 eV, and a neutral defect's spread carrier counts as given up. The screening length is 2π times the in-plane polarisability. One-electron levels are Kohn–Sham eigenvalues above that method's valence band, aligned by the far atoms with no charge correction. They're among the ten bands on either side of the last filled one, less those that spread over the cell. Without spin or spin–orbit coupling each holds two electrons. HSE06's solid reservoirs have r²SCAN+rVV10's cells, which are scaled to its own minimum unless they hold layers, chains or molecules. In a limit that is rich in one of the host's elements, the monolayer sets the other's, and no further compound is considered. A method in which the monolayer is unstable against its elements has no such limits. Heights count from the bent sheet, and nearest atoms are in Å from the defect's middle, with z along the normal. Moments are Hirshfeld's. A small v is a vacancy.", "notes": ["In HSE06 the level to the charge +1 lies well inside the valence band, and isn't listed.", "At the charge -1, r²SCAN+rVV10 didn't hold a further electron at the defect.", "At the charge -2, r²SCAN+rVV10 didn't hold a further electron at the defect.", "In the screened hybrid the charge +2 isn't listed as stable, since it's the lowest only at Fermi levels where the perfect sheet itself traps carriers, or within 0.05 eV of those."], "host_values": {"lattice_constants_Å": {"HSE06": [3.66], "r²SCAN+rVV10": [3.655], "rev-vdW-DF2": [3.683]}, "bonds_in_HSE06_Å": {"Sn–S": [2.56]}, "band_gap_eV": {"HSE06": 2.52, "screened hybrid": 3.58, "r²SCAN+rVV10": 1.95, "rev-vdW-DF2": 1.48, "r²SCAN+rVV10 with spin–orbit coupling": 1.96, "G₀W₀ from r²SCAN, on HSE06's structure": 3.38}, "valence_band_from_the_vacuum_eV": {"HSE06": -7.44, "screened hybrid": -8.03, "r²SCAN+rVV10": -7.11, "rev-vdW-DF2": -6.95, "r²SCAN+rVV10 with spin–orbit coupling": -7.11}, "static_screening_length_in_r²SCAN+rVV10_Å": 46.2, "carriers_trapped_by_the_perfect_sheet": {"about": "In the same cells and methods, the sheet with no defect was searched for a pair of holes or of electrons that traps itself, from joined atoms and broken bonds, and in HSE06 for a single carrier, from a few distortions. A positive depth means that they are lower trapped than in the band, and a negative one that the state is metastable. No barrier to trapping was calculated, and none of this was checked against a measurement.", "states": [{"carriers": "two holes", "structure_in_HSE06": "Of the host's atoms, these have drawn together: S–S from 3.66 to 2.11 Å. Of the host's atoms, these have drawn apart: S–Sn from 2.56 to 3.73 Å and S–Sn from 2.56 to 3.74 Å. The sheet bends by 0.2 Å across the cell.", "transition": "(+2/0)", "above_the_valence_band_eV": {"HSE06": 0.08, "screened hybrid": 0.51, "r²SCAN+rVV10": -0.37}}]}, "formation_energy_eV_per_formula_unit": {"HSE06": -1.36, "r²SCAN+rVV10": -1.38, "rev-vdW-DF2": -1.11}}, "formation_energy_when_neutral_eV": {"from O₂ gas and α-S": {"HSE06": -2.45, "r²SCAN+rVV10": -2.96, "rev-vdW-DF2": -2.92}, "on the two limits": "They are lower bounds, since a guest's own compounds with the host's elements may form first, which can raise them by several eV.", "Sn-rich, with O from O₂ gas": {"HSE06": -3.81, "r²SCAN+rVV10": -4.34, "rev-vdW-DF2": -4.03}, "S-rich, with O from O₂ gas": {"HSE06": -2.45, "r²SCAN+rVV10": -2.96, "rev-vdW-DF2": -2.92}}, "energy_to_part_it_into_its_two_neutral_defects_eV": {"HSE06": -0.06, "r²SCAN+rVV10": -0.06, "rev-vdW-DF2": -0.05}, "charge_with_the_Fermi_level_at_mid_gap": {"HSE06": "0", "screened hybrid": "0", "r²SCAN+rVV10": "0", "rev-vdW-DF2": "0"}, "charges_stable_within_the_gap": {"HSE06": [0], "screened hybrid": [0]}, "charge_transition_levels": [{"transition": "(+2/0)", "from_the_vacuum_eV": {"HSE06": -7.51, "screened hybrid": -7.67, "r²SCAN+rVV10": -7.7, "rev-vdW-DF2": -7.54, "r²SCAN+rVV10 with spin–orbit coupling": -7.69}, "above_the_valence_band_eV": {"HSE06": -0.06, "screened hybrid": 0.35, "r²SCAN+rVV10": -0.58, "rev-vdW-DF2": -0.6, "r²SCAN+rVV10 with spin–orbit coupling": -0.58}, "below_the_conduction_band_eV": {"HSE06": 2.59, "screened hybrid": 3.23, "r²SCAN+rVV10": 2.54, "rev-vdW-DF2": 2.08, "r²SCAN+rVV10 with spin–orbit coupling": 2.53}, "notes_on_the_results": {"caution": ["In HSE06 and the screened hybrid the perfect sheet's own level for trapped holes is deeper than this one or within 0.2 eV of it, so in this step the defect holds them little better, if at all."]}}], "agreement_of_the_methods": "HSE06, r²SCAN+rVV10 and rev-vdW-DF2 agree on the sign of the formation energy from the elements, and span 0.51 eV, or 17% of the largest. HSE06, screened hybrid, r²SCAN+rVV10 and rev-vdW-DF2 agree on its charge at mid-gap. From the vacuum, the 4 functionals' (+2/0) levels span 0.19 eV, or 8% of HSE06's gap.", "states": [{"charge": 2, "method": "HSE06", "net_spin_μB": 0, "structure": "One O lies 1.74 Å inwards and 1.13 Å sideways from a site of S, with 1 S at 1.68 Å and 1 Sn at 2.05 Å. From it, that site's other neighbours are 2 Sn at 2.47 and 3.42 Å. One O lies 0.82 Å inwards and 0.12 Å sideways from a site of S, with 3 Sn at 2.09 and 2.16 (×2) Å. The two sites are 3.66 Å apart, in one plane of atoms. Of the host's atoms, these have drawn apart: S–Sn from 2.56 to 3.08 Å. The sheet bends by 0.3 Å across the cell. The O and the other O are 4.20 Å apart.", "Bader_charges_e": ["O -1.23", "O -1.27"], "one_electron_levels_in_the_gap_eV": {"HSE06": [], "r²SCAN+rVV10 with spin–orbit coupling": []}, "charge_correction_eV": 2.4, "nearest_atoms": ["O 0.07 -1.57 -0.49", "O -1.00 2.40 0.36", "S -1.02 -1.85 -1.73", "Sn 1.11 -3.27 -0.03", "Sn -1.18 0.55 -0.59", "Sn 0.78 3.39 -0.30", "Sn -2.73 3.49 -0.35", "S 2.82 -1.97 -1.44", "Sn 2.94 0.28 -0.38", "S -0.92 4.57 -1.77", "S 0.90 1.16 -1.73", "S -0.90 -3.95 1.27", "Sn -2.77 -2.94 -0.22", "S -2.52 -0.62 1.09", "S -2.99 1.44 -1.93", "S 2.51 2.17 1.18", "S 0.85 5.37 1.27", "S -4.44 2.36 1.21", "S -2.69 5.43 1.26", "S 4.51 -0.76 1.35", "S 2.81 -4.00 1.53", "S 0.98 -5.14 -1.56"], "next_states_found": [{"higher_by_eV": {"HSE06": 0.06}, "net_spin_μB": 0, "structure": "One O lies 1.90 Å inwards and 1.21 Å sideways from a site of S, with 1 S at 1.70 Å and 2 Sn at 2.14 and 2.18 Å. From it, that site's other neighbours are 1 Sn at 3.65 Å. One O lies 0.81 Å inwards and 0.11 Å sideways from a site of S, with 3 Sn at 2.12 and 2.15 (×2) Å. The two sites are 3.66 Å apart, in one plane of atoms. Of the host's atoms, these have drawn apart: S–Sn from 2.56 to 3.03 Å. The sheet bends by 0.2 Å across the cell. The O and the other O are 4.94 Å apart."}]}, {"charge": 0, "method": "HSE06", "net_spin_μB": 0, "structure": "One O lies 0.78 Å inwards and 0.08 Å sideways from a site of S, with 3 Sn at 2.13 and 2.16 (×2) Å. One O lies 0.78 Å inwards and 0.08 Å sideways from a site of S, with 3 Sn at 2.13 and 2.17 (×2) Å. The two sites are 3.65 Å apart, in one plane of atoms. The sheet bends by 0.2 Å across the cell. The O and the other O are 3.49 Å apart.", "Bader_charges_e": ["O -1.27", "O -1.27"], "one_electron_levels_in_the_gap_eV": {"HSE06": [], "r²SCAN+rVV10 with spin–orbit coupling": []}, "nearest_atoms": ["O 0.87 -1.51 0.46", "O -0.87 1.51 0.46", "Sn 2.64 -0.58 -0.27", "Sn 0.82 2.57 -0.27", "Sn -0.83 -0.48 -0.38", "Sn 0.90 -3.56 -0.25", "Sn -2.63 2.55 -0.25", "S 0.96 0.55 -1.83", "S -0.96 -2.67 -1.73", "S -2.80 0.50 -1.73", "S -0.92 3.76 -1.68", "S 2.80 -2.68 -1.69", "S 2.54 1.47 1.24", "S -2.54 -1.47 1.22", "S -4.42 1.57 1.30", "S -0.85 -4.61 1.29", "S -2.68 4.62 1.30", "S 2.66 -4.63 1.30", "S 4.43 -1.57 1.30", "S 0.85 4.62 1.30"]}], "run_times": ["r²SCAN+rVV10 single point in our DFT code (36 atoms): 12 s on 4 vCPUs (AMD EPYC).", "r²SCAN+rVV10 rough relaxations of the search, up to eight in turn, in our DFT code, 14 runs (36 atoms): 40 to 620 s each on 4 vCPUs (AMD EPYC 9755).", "relaxations with a learned potential, and not DFT (36 atoms): 6 s on one shared H100.", "r²SCAN+rVV10 single point in our DFT code, 4 runs (108 atoms): 35 to 85 s each on 16 vCPUs (AMD EPYC, AMD EPYC 9755, Intel Xeon 6975P-C).", "r²SCAN+rVV10 relaxation in our DFT code, 7 runs (108 atoms): 159 to 310 s each on 16 vCPUs (AMD EPYC 9755).", "HSE06 single point in our DFT code (108 atoms): 15 s on one H200.", "HSE06 relaxation in our DFT code, 6 runs (108 atoms): 15 to 31 s each on one H100.", "HSE06 search for a lower electronic state in our DFT code, 3 runs (108 atoms): 41 to 58 s each on one H100.", "r²SCAN+rVV10 search for a lower electronic state in our DFT code, 3 runs (108 atoms): 259 to 291 s each on 16 vCPUs (AMD EPYC 9755, Intel Xeon 6975P-C).", "screened hybrid single point in our DFT code (108 atoms): 28 s on one H200.", "screened hybrid single point with a search for a lower electronic state in our DFT code, 2 runs (108 atoms): 43 to 45 s each on one H100.", "rev-vdW-DF2 single point in our DFT code (108 atoms): 37 s on 16 vCPUs (AMD EPYC).", "rev-vdW-DF2 relaxation with a search for a lower electronic state in our DFT code, 2 runs (108 atoms): 107 to 211 s each on 16 vCPUs (AMD EPYC 9755, Intel Xeon 6975P-C).", "r²SCAN+rVV10 spin–orbit single point in our DFT code (108 atoms): 14 s on one H200.", "r²SCAN+rVV10 spin–orbit single point with a search for a lower electronic state in our DFT code, 2 runs (108 atoms): 14 to 16 s each on one H100."]}